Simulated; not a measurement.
{"formula": "RuSn4", "space_group": "I4/mmm", "property": "Mössbauer parameters", "of": {"nucleus": "99Ru"}, "method": {"name": "r²SCAN", "program": "dft", "known_error": "In our tests its isomer shifts missed 11 measured ones by 0.06 mm/s on average, of a range of 1.9."}, "notes": ["The parameters are for atoms at rest. Velocities are for the γ ray of 89.4 keV. The coupling is eQVzz, for the excited level's tabulated quadrupole moment Q of +231 mb (Stone, IAEA, INDC(NDS)-0833, 2021).", "The isomer shift is against Ru metal, from the density at the nucleus by a straight line that is fitted to the measured shifts of 11 sites. Four of those are complex ions, which we calculated in salts of our own choice. We haven't compared this nucleus's calculated couplings with measured ones.", "Spin–orbit coupling is left out, which can move the gradients at and beside Sn. In our tests it moved some heavy elements' by next to nothing, and Bi's in Bi₂Se₃ by over half.", "The remaining notes are on the crystal's structure and ground state.", "r²SCAN puts grey tin, the reference for Sn, about 0.1 eV per atom too far below white tin, the metal (against the real difference in Mehl et al., arXiv:2010.07168). So a metal's formation energy can be about 0.1 eV too high for each Sn atom, as our fit to measured intermetallics also finds, with a wide scatter. That changes its energy above the hull only where elemental Sn is a competing phase."], "structure": {"cell": {"a": 4.448, "c": 12.185}, "sites": [["Ru", "2a", 0, 0, 0], ["Sn", "8g", 0, 0.5, 0.1299]], "relaxed_in": "r²SCAN", "starting_structure": "a calculated one from the Alexandria database"}, "values": {"sites": {"Ru": {"isomer_shift_mm_per_s": -0.56, "quadrupole_coupling_mm_per_s": 0.28, "Vzz_1e21_V_per_m2": 3.66, "asymmetry": 0, "Vzz_axis": "along c"}}}, "ground_state": {"method": "r²SCAN", "program": "dft", "energy_above_hull_meV_per_atom": 81, "magnetic_order": "none"}, "notes_on_the_results": {"notes": ["By Löwdin's projections, Ru's d orbitals hold 7.68 electrons, and dxy + dx²−y² − (dxz + dyz)/2 − dz² is +0.08, with z along the axis of Vzz. These counts move charge from anions to cations, so they compare only between sites with like neighbours, and to about 0.03 electron. A positive imbalance makes Vzz more positive, but uneven p orbitals, which aren't counted, often outweigh it.", "The remaining notes are on the crystal's structure and ground state.", "The crystal's relaxation began in space group Ccce with 10 atoms in the primitive cell, and ended within 0.03 Å of the higher symmetry of space group I4/mmm."]}, "run_times": {"this_property": ["r²SCAN single point with electric field gradients (5 atoms, 3,888 k-points): 17 s on 16 vCPUs (Intel Xeon).", "r²SCAN single point with electric field gradients (5 atoms, 1,600 k-points): 9 s on 4 vCPUs (AMD EPYC).", "r²SCAN single point (5 atoms, 800 k-points): 14 s on 4 vCPUs (Intel Xeon).", "Together these used 6.1 vCPU-minutes."]}}